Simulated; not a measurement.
{"formula": "Tl2Ag2GeTe4", "space_group": "Fmm2", "property": "refractive index and optical absorption", "method": {"name": "r²SCAN+rVV10 by independent particles, moved to HSE06's gap, without excitons, local fields, phonons or spin–orbit coupling", "program": "dft", "known_error": "In our tests on 54 crystals with direct gaps over 1.2 eV, it missed the refractive index measured below the gap by 3% on average, while Abbe numbers were about a quarter too high, and absorption near the edge was often only half the measured."}, "notes": ["If p, d or f levels of Tl and Te form a band edge, spin–orbit coupling mixes them, which can brighten a weak or forbidden transition, though not one that parity forbids, and can shrink the spread between polarisations.", "The onsets share the error of HSE06's gap. In our tests on 56 compounds of Tl, Pb or Bi, HSE06 without spin–orbit coupling missed the measured gap by 0.5 eV on average, and was usually too wide.", "Coordinates of k are in the reciprocal axes of the conventional cell.", "The remaining notes are on the crystal's structure and ground state.", "r²SCAN+rVV10 puts Cu's and Ag's filled d levels too high, so such a compound's gap is typically 0.6 to 1.1 eV too narrow, and can close."], "caution": "Some of these results are doubtful; see the notes after them.", "structure": {"cell": {"a": 11.772, "b": 12.237, "c": 7.399}, "sites": [["Tl", "8b", 0.25, 0.25, 0], ["Ag", "8c", 0, 0.1161, 0.097], ["Ge", "4a", 0, 0, 0.5175], ["Te", "8c", 0, 0.1677, 0.7352], ["Te", "8d", 0.1749, 0, 0.2983]], "relaxed_in": "r²SCAN+rVV10", "starting_structure": "a calculated one, made by putting other elements into a structure from the Materials Project or the Crystallography Open Database and relaxing it with the learned potential PET-OMat"}, "values": {"refractive_index_at_long_wavelengths": 3.56, "electronic_permittivity": 12.7, "refractive_index_at_589_nm": 3.91, "refractive_index_at_589_nm_by_polarisation": {"along a": 3.61, "along b": 3.72, "along c": 4.38}, "birefringence_at_long_wavelengths": 0.26, "birefringence_at_589_nm": 0.766, "abbe_number": null, "onset_of_direct_absorption_at_1_per_μm_eV": 1.18, "onset_above_band_gap_eV": 0.46, "onset_of_direct_absorption_at_10_per_μm_eV": 1.68, "direct_absorption_at_589_nm_per_μm": 30, "efficiency_of_an_ideal_solar_cell_0.5_μm_thick_by_direct_absorption_percent": 18.4}, "ground_state": {"method": "r²SCAN+rVV10", "program": "dft", "energy_above_hull_meV_per_atom": 0, "magnetic_order": "none"}, "notes_on_the_results": {"notes": ["Every transition is moved up by 0.38 eV, which makes the least direct gap 0.91 eV, as in HSE06. The band gap in HSE06 is 0.72 eV, and without phonons nothing is absorbed between the two.", "The transition across r²SCAN+rVV10's least direct gap, at a point near k = (0, 0.01, 0.86), is weak: its Kane energy 2|p|²/m is 0.41 eV, as a mean over polarisations (0.00 along a, 1.2 along b and 0.00 along c). The first transition at that point whose mean Kane energy is 1 eV or more lies 0.84 eV higher.", "Some polarisation reaches 1 per μm at 0.92 eV, and at 1.38 eV all of them do, a spread of 0.46 eV. By axis, it is first reached at 1.16 eV along a, 0.92 eV along b and 1.38 eV along c. In between, the strongest absorption falls back to 0.98 per μm, at 1.16 eV.", "Up to 8 eV, the mean ε₂, smoothed by 0.1 eV, has a peak of 17 at 4.1 eV.", "Light of 589 nm lies above the direct gap, so the index there is the real part of a complex one, which we haven't tested and which can change fast with the wavelength. The mean index doesn't rise from 656 nm to 486, where it is 4.17 and 4.03, so it has no Abbe number.", "Sunlight (AM1.5G) offers 59.8 mA/cm² above the band gap of 0.72 eV, of which a film 500 nm thick on a mirror, with no reflection at its front, absorbs 46.2 by direct transitions. With only the radiative loss of a perfect absorber with that gap, a film's efficiency would be 18.4%.", "Spin–orbit coupling, which is left out, narrows the least direct gap by 0.22 eV, and may move the onsets by as much. A solar cell's efficiency could be far from this one."]}, "run_times": {"this_property": ["HSE06 single point with band energies (9 atoms, 4×4×4 k-mesh, bands at 5 k-points): 53 s on 16 vCPUs (Intel Xeon).", "HSE06 single point (9 atoms, 4×4×4 k-mesh): 31 s on 16 vCPUs (Intel Xeon).", "r²SCAN+rVV10 single point with independent-particle optics (9 atoms, 5×5×5 k-mesh, 119 bands, k·p interpolation between the k-points): 2.6 min on 4 vCPUs (Intel Xeon).", "r²SCAN+rVV10 single point with independent-particle optics (9 atoms, 5×5×5 k-mesh, 1 k-point for the optics, 15 empty bands): 71 s on 4 vCPUs (Intel Xeon).", "Together these used 37 vCPU-minutes."]}}